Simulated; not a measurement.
{"formula": "Ba8Bi4O17", "space_group": "Cm", "property": "piezoelectric response", "method": {"name": "r²SCAN, from the Berry phases and stresses of strained cells, the Born charges and the vibrations at Γ, at 0 K", "program": "dft", "known_error": "In our tests of r²SCAN on three crystals like wurtzite, d₃₃ was 2 to 20% from the measured one, and a soft crystal's coefficients, or those whose electrons' and atoms' parts largely cancel, can be much further off."}, "notes": ["The values leave out spin–orbit coupling.", "The remaining notes are on the crystal's structure and ground state.", "The gap in r²SCAN is typically 20 to 30% too narrow, by our tests."], "structure": {"cell": {"a": 19.806, "b": 8.801, "c": 6.284, "beta": 107.25}, "sites": [["Ba", "2a", 0, 0, 0], ["Ba", "2a", 0.3643, 0, 0.3025], ["Ba", "4b", 0.0205, 0.2381, 0.5123], ["Ba", "4b", 0.1906, 0.2364, 0.1719], ["Ba", "4b", 0.3287, 0.2563, 0.7841], ["Bi", "2a", 0.1789, 0, 0.654], ["Bi", "2a", 0.514, 0, 0.0137], ["Bi", "2a", 0.6747, 0, 0.6546], ["Bi", "2a", 0.8414, 0, 0.3322], ["O", "2a", 0.0905, 0, 0.7785], ["O", "2a", 0.1115, 0, 0.3263], ["O", "2a", 0.25, 0, 0.9777], ["O", "2a", 0.2663, 0, 0.5262], ["O", "2a", 0.459, 0, 0.6763], ["O", "2a", 0.5704, 0, 0.3655], ["O", "2a", 0.6081, 0, 0.94], ["O", "2a", 0.7398, 0, 0.4317], ["O", "2a", 0.7791, 0, 0.9841], ["O", "2a", 0.8899, 0, 0.6787], ["O", "2a", 0.9431, 0, 0.3055], ["O", "4b", 0.1758, 0.2428, 0.6555], ["O", "4b", 0.331, 0.2674, 0.3357], ["O", "4b", 0.4657, 0.1975, 0.0676]], "relaxed_in": "r²SCAN", "starting_structure": "a calculated one from the Alexandria database"}, "values": {"largest_longitudinal_e_C_per_m2": null, "largest_longitudinal_d_pC_per_N": null, "largest_shear_d_pC_per_N": null, "size_of_hydrostatic_d_pC_per_N": null, "largest_longitudinal_g_mV_m_per_N": null, "largest_thickness_coupling_k2_percent": null, "largest_shear_thickness_coupling_k2_percent": null, "largest_clamped_film_e31f_C_per_m2": null, "largest_harvesting_figure_GPa": null, "e_C_per_m2": null, "d_pC_per_N": null}, "ground_state": {"method": "r²SCAN", "program": "dft", "energy_above_hull_meV_per_atom": 10, "magnetic_order": "none"}, "notes_on_the_results": {"notes": ["No reliable coefficients were found. A vibration at Γ is imaginary, at 63i cm⁻¹, so in r²SCAN the crystal would distort, unless zero-point motion or heat holds it. The response to a strain is given only at a minimum. That vibration's kinetic energy is 87% O and 12% Ba. Moving the atoms along the vibration at 63i cm⁻¹ would lower the space group to P1."]}, "run_times": {"this_property": ["r²SCAN DFPT Γ-point phonons, permittivity and Born charges with their ground state (29 atoms, 48 k-points, further k-points of its own for the field's response): 10 min on 16 vCPUs (Intel Xeon)."]}}